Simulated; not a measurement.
{"reaction": "Zn(SiMe3)Cl → ZnCl + SiMe3", "what": "Loss of SiMe3 from chloro(trimethylsilyl)zinc as a radical, in the gas", "ligands": {"SiMe3": "trimethylsilyl"}, "about": "Each species is calculated as one uncharged molecule in vacuum, in its lowest form found, whatever its form in a real solid, liquid or vapour. Molecules are chosen to fill series, and some have never been made.", "series": ["Loss of SiMe3 from M(SiMe3)Cl as a radical, in the gas", "Loss of X from ZnClX as a radical, in the gas", "Loss of SiMe3 from Zn(SiMe3)Z as a radical, in the gas"], "method": {"program": "The DFT code, in Gaussian basis sets, with all electrons and scalar relativity (X2C).", "structures": "Shapes, conformers and spins were searched with the learned potential OrbMol-v2. The lowest few of each spin were then relaxed in PBE0-D3(BJ), which also gave the harmonic vibrations. That used x2c-TZVPPall on C and H, and the energies' basis on other atoms.", "energies": "Single points on those structures, each with a search for lower electronic states, in x2c-TZVPPall (quadruple zeta from K on) with added diffuse functions, and with no counterpoise correction. Open shells are unrestricted, and so is a singlet where that lowers it. Each species has the spin that is lowest in ωB97M-V, which is the main method. ωB97M(2) is a double hybrid.", "CCSD(T)": "On restricted Hartree–Fock orbitals, in x2c-TZVPPall, plus MP2's change on going to x2c-QZVPPall with added diffuse functions. Hf to Hg instead have cc-pwCVTZ-PP and cc-pwCVQZ-PP, with core potentials. The valence is correlated, with any shells just under it, and the rest is frozen. It isn't extrapolated to a complete basis.", "thermal_terms": "An ideal gas at 1 bar, of rigid rotors with PBE0-D3(BJ)'s unscaled harmonic vibrations. The entropy of modes under about 100 cm⁻¹ is damped by Grimme's formula. Only one conformer counts, so entropies and free energies of floppy molecules are rough. All the methods share these terms, and the spin–orbit shift.", "charges_and_bond_orders": "Intrinsic charges and spin populations come from the DFT code's own form of intrinsic atomic orbitals, and bond orders are Wiberg–Mayer indices in similar orbitals.", "spin_orbit_coupling": "Only degenerate radicals' first-order lowering is counted, from their PBE0 orbitals, or for a free atom from the DFT code's built-in PBE atom."}, "check_against_measurements": "On 36 measured main-group bond enthalpies (nearly all to H, halogens or alkyls, and none of them to Ga or In), ωB97M-V is off by a mean of 10 kJ/mol (3.1%), and passes the marks that were set beforehand. Its changes between like molecules are 18% off, and 40 of the 40 clear ones have the right sign. The other methods' mean errors are PBE0-D3(BJ) 4.7% on 39, r²SCAN-D4 5.4% on 39, ωB97M(2) 3.3%, CCSD(T) 3.3% on 38. Cases that the two ωB97M functionals were probably fitted to don't count for those.", "check_of_the_search": "Of 139 random reactions that were searched again, with 2.5 times the effort and other random starts, 0 of 263 species and 2 of 32 saddles came out over 4 kJ/mol lower. The largest fall in a barrier was 41 kJ/mol (13%). The reaction enthalpies moved by a mean of 0.1 kJ/mol (0.04%). That leaves out 1 whose repeat hadn't ended.", "products_less_reactants": {"enthalpy_at_298_K_kJ_per_mol": {"ωB97M-V": 307.6, "PBE0-D3(BJ)": 289.3, "r²SCAN-D4": 286.3, "ωB97M(2)": 306.6, "CCSD(T)": 313.7}, "agreement": "The 5 values agree on its sign. They span 27 kJ/mol, or 9% of ωB97M-V's.", "its_parts_kJ_per_mol": {"ωB97M-V electronic energy": 313.4, "spin–orbit shift": 0.0, "PBE0-D3(BJ) zero-point energy": -6.1, "heating to 298 K": 0.4}, "PBE0-D3(BJ)_entropy_at_298_K_J_per_mol_K": 164, "ωB97M-V_Gibbs_energy_at_1_bar_kJ_per_mol": {"298 K": 259, "500 K": 224, "700 K": 190}, "D3(BJ)_dispersion's_part_of_PBE0's_value_kJ_per_mol": 8.0}, "the_broken_bond_in_PBE0-D3(BJ)": {"ligand": "SiMe3", "distances_Å": {"Zn–Si": 2.35}, "bond_order": 0.73, "relaxed_force_constant_N_per_m": 134, "ligand's_intrinsic_charge_e": -0.27, "ligand's_Bader_charge_e": 0.13, "electronic_energy_to_part_the_unrelaxed_fragments_kJ_per_mol": 295, "their_relaxation_afterwards_kJ_per_mol": {"the rest": 0, "the ligand": 0}}, "ceilings_on_the_rate": {"method": "A rough ceiling, as no path was searched: the equilibrium constant, times the rate at which the two products would rejoin if every collision of hard spheres 5 Å across did so, and at most kT/h. A barrier to rejoining, a change of spin or the need to line up makes the real rate lower, perhaps by powers of ten. It's the forward rate alone, in the high-pressure limit, so a small molecule at a reactor's pressure can be far slower, and a surface far faster. The rates aren't checked against measurements, and an error of 10 kJ/mol changes one 8-fold at 300 °C. The methods share their entropies, whose error can be tenfold too, and isn't in the spread.", "200 °C": {"log10_of_the_rate_per_s": {"ωB97M-V": -15.5, "PBE0-D3(BJ)": -13.4, "r²SCAN-D4": -13.1, "ωB97M(2)": -15.4, "CCSD(T)": -16.1}, "spread_across_methods_in_powers_of_ten": 3.0, "in_ωB97M-V": {"set_by": "the products' parting", "ΔH_kJ_per_mol": 306, "log10_of_the_prefactor_of_exp(−ΔH/RT)_per_s": 18.3}}, "300 °C": {"log10_of_the_rate_per_s": {"ωB97M-V": -9.6, "PBE0-D3(BJ)": -7.9, "r²SCAN-D4": -7.6, "ωB97M(2)": -9.5, "CCSD(T)": -10.1}, "spread_across_methods_in_powers_of_ten": 2.5, "in_ωB97M-V": {"set_by": "the products' parting", "ΔH_kJ_per_mol": 305, "log10_of_the_prefactor_of_exp(−ΔH/RT)_per_s": 18.2}}, "400 °C": {"log10_of_the_rate_per_s": {"ωB97M-V": -5.4, "PBE0-D3(BJ)": -4.0, "r²SCAN-D4": -3.7, "ωB97M(2)": -5.3, "CCSD(T)": -5.9}, "spread_across_methods_in_powers_of_ten": 2.1, "in_ωB97M-V": {"set_by": "the products' parting", "ΔH_kJ_per_mol": 304, "log10_of_the_prefactor_of_exp(−ΔH/RT)_per_s": 18.2}}}, "species": [{"species": "Zn(SiMe3)Cl", "name": "chloro(trimethylsilyl)zinc", "formula": "C3H9ClSiZn", "spin": "singlet", "starts_relaxed": {"by the learned potential": 24, "by DFT, until clearly higher": 1}, "in_PBE0-D3(BJ)": {"bonds_to_the_centre": [{"ligand": "SiMe3", "count": 1, "distances_Å": {"Zn–Si": 2.35}, "bond_order": 0.73, "relaxed_force_constant_N_per_m": 134, "ligand's_intrinsic_charge_e": -0.27}, {"ligand": "Cl", "count": 1, "distances_Å": {"Zn–Cl": 2.115}, "bond_order": 0.35, "relaxed_force_constant_N_per_m": 219, "ligand's_intrinsic_charge_e": -0.76}], "angles_degrees": {"Cl–Zn–Si": [180]}, "centre's_charge_e": {"intrinsic": 1.03, "Bader": 0.5}, "dipole_moment_D": 3.7, "highest_filled_level_eV": -7.41, "orbital_gap_eV": 6.6, "zero_point_energy_kJ_per_mol": 295.8, "entropy_at_298_K_J_per_mol_K": 417, "strongest_harmonic_infrared_bands_[cm⁻¹,km/mol]": [[303, 35], [431, 60], [862, 283], [1270, 54], [3122, 21]], "atoms_Å": "Zn 0.000 0.000 0.000; C -2.066 -1.895 -2.045; Si -1.628 -1.680 -0.230; C -0.965 -3.305 0.442; C -3.174 -1.201 0.726; H -2.469 -0.975 -2.472; H -2.824 -2.676 -2.154; H -1.196 -2.187 -2.636; H -0.072 -3.627 -0.096; H -0.710 -3.227 1.500; H -1.722 -4.087 0.335; H -2.966 -1.079 1.790; H -3.600 -0.266 0.357; H -3.933 -1.982 0.619; Cl 1.464 1.512 0.206"}}, {"species": "ZnCl", "name": "zinc monochloride", "formula": "ClZn", "spin": "doublet", "⟨S²⟩_in_ωB97M-V": 0.753, "starts_relaxed": {"by the learned potential": 8, "by DFT, until clearly higher": 1}, "in_PBE0-D3(BJ)": {"bonds_to_the_centre": [{"ligand": "Cl", "count": 1, "distances_Å": {"Zn–Cl": 2.141}, "bond_order": 0.5, "relaxed_force_constant_N_per_m": 191, "ligand's_intrinsic_charge_e": -0.76}], "centre's_charge_e": {"intrinsic": 0.76, "Bader": 0.58}, "centre's_intrinsic_spin_population": 0.76, "dipole_moment_D": 2.68, "highest_filled_level_eV": -6.67, "orbital_gap_eV": 3.07, "zero_point_energy_kJ_per_mol": 2.2, "entropy_at_298_K_J_per_mol_K": 244, "strongest_harmonic_infrared_bands_[cm⁻¹,km/mol]": [[376, 42]], "atoms_Å": "Zn 0.000 0.000 0.000; Cl 0.016 0.738 2.009"}}, {"species": "SiMe3", "name": "trimethylsilyl radical", "formula": "C3H9Si", "smiles": "C[Si](C)C", "spin": "doublet", "⟨S²⟩_in_ωB97M-V": 0.751}], "run_times": ["search over shapes, conformers and spins, with the learned potential OrbMol-v2, 3 runs (2 to 15 atoms): 15 to 30 s each on 4 vCPUs (AMD EPYC).", "PBE0-D3(BJ) relaxations and vibrations, in the DFT code (15 atoms): 123 s on 8 vCPUs (AMD EPYC).", "single points in four functionals, with PBE0's charges and bond orders, in the DFT code (15 atoms): 98 s on 8 vCPUs (AMD EPYC).", "PBE0-D3(BJ) relaxations and vibrations, in the DFT code, 2 runs (2 to 13 atoms): 14 to 36 s each on 4 vCPUs (AMD EPYC).", "single points in four functionals, with PBE0's charges and bond orders, in the DFT code, 2 runs (2 to 13 atoms): 10 to 38 s each on 4 vCPUs (AMD EPYC).", "CCSD(T) in a triple-zeta basis, and MP2 in a quadruple-zeta one, in the DFT code, 2 runs (13 to 15 atoms): 49 to 244 s each on 16 vCPUs (AMD EPYC).", "CCSD(T) in a triple-zeta basis, and MP2 in a quadruple-zeta one, in the DFT code (2 atoms): 9 s on 4 vCPUs (AMD EPYC).", "PBE0-D3(BJ) single points of the two unrelaxed fragments, in the DFT code (2 atoms): 5 s on 4 vCPUs (AMD EPYC)."]}